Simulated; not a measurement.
{"formula": "RbHoSnBr6", "space_group": "P312", "property": "relaxed structure and formation energy", "method": {"name": "r²SCAN+rVV10", "program": "our DFT code"}, "notes": ["A learned potential took the relaxation's first steps, and DFT finished it. No distortion of lower symmetry was looked for, except any that an order of spins or orbitals brings, so the crystal may be unstable against one.", "The values with spin–orbit coupling rest on a further run, with no atom moved. All the others leave it out.", "The hull is built from a list of measured and predicted phases of these elements, in the same method. Most of those were relaxed by a learned potential and then loosely by DFT, which in a few left the potential's cell as it was.", "Our list of phases has no other structure of this formula, so none was compared.", "Ho is calculated as trivalent, with its 4f electrons held in the core, so their moment and levels are left out. Its PAW file is pslibrary's, regenerated with an added f projector that was set by agreement with VASP.", "Holding 4f in the core leaves false steps in formation energy from one lanthanide to the next. The energy above the hull mostly cancels these steps. A frozen 4f shell overstates the lanthanides' contraction. In our r²SCAN tests against measured cells, insulators' volumes were typically 2% too large with Pr or Nd and 1 to 2% too small with Dy to Tm, against 0.5% too large with Y, La or Lu.", "The gap in r²SCAN+rVV10 is usually too narrow, but the 4f levels that are left out, above all Pr's and Tb's, can really lie inside a wide gap, and make the real one narrower still.", "With spin–orbit coupling a gap in r²SCAN+rVV10 is usually too narrow, so it needn't be nearer the real one than the gap without.", "Its values with spin–orbit coupling are our DFT code's without it, plus the changes that VASP finds in r²SCAN, since our DFT code can't add it with our PAW files that hold 4f electrons in the core."], "values": {"formation_energy_eV_per_atom": -1.663, "energy_above_hull_meV_per_atom": 33, "band_gap_eV": 3.72, "gap_is_direct": true, "least_direct_gap_eV": 3.72, "density_g_per_cm3": 4.13, "volume_Å3_per_atom": 37.87, "magnetic_order_without_4f_moments": "none", "formation_energy_with_spin_orbit_eV_per_atom": -1.655, "band_gap_with_spin_orbit_eV": 3.48, "least_direct_gap_with_spin_orbit_eV": 3.48, "dimensions_of_bonding": 3, "is_polar": false, "nearest_neighbours_Å": {"Ho–Br": 2.78, "Sn–Br": 2.96, "Rb–Br": 3.37}, "neighbours": {"Rb": "6 Br at 3.37 Å [RbBr₆ octahedron, angles 85 to 92°]", "Ho": "6 Br at 2.78 Å [HoBr₆ octahedron, angles 85 to 97°]", "Sn": "6 Br at 2.96 Å [SnBr₆ octahedron, angles 79 to 97°]", "Br": "1 Ho at 2.78 Å, 1 Sn at 2.96 Å and 1 Rb at 3.37 Å"}, "lowest_mixture_of_other_formulas": [{"formula": "RbSn2Br5", "space_group": "I4/mcm", "share_of_atoms": 0.444, "formation_energy_eV_per_atom": -1.161, "structure_is_from": "the Materials Project"}, {"formula": "HoBr3", "space_group": "C2/m", "share_of_atoms": 0.333, "formation_energy_eV_per_atom": -2.129, "structure_is_by_analogy": true}, {"formula": "Rb2HoBr5", "space_group": "Pnma", "share_of_atoms": 0.222, "formation_energy_eV_per_atom": -2.116, "structure_is_by_analogy": true}], "energy_above_that_mixture_meV_per_atom": 33}, "structure": {"cell": {"a": 7.504, "c": 6.989}, "sites": [["Rb", "1a", 0, 0, 0], ["Ho", "1d", "1/3", "2/3", 0.5], ["Sn", "1f", "2/3", "1/3", 0.5], ["Br", "6l", 0.0188, 0.3829, 0.267]], "relaxed_in": "r²SCAN+rVV10", "before_relaxation": {"source": "a calculated one from the Alexandria database", "space_group": "P312", "cell": {"a": 7.584, "c": 7.536}, "sites": [["Rb", "1a", 0, 0, 0], ["Ho", "1d", "1/3", "2/3", 0.5], ["Sn", "1f", "2/3", "1/3", 0.5], ["Br", "6l", 0.0197, 0.3801, 0.2832]]}}, "notes_on_the_results": {"notes": ["Through its 6 Br, Ho shares edges with 3 Sn. Through its 6 Br, Sn shares edges with 3 Ho. That count leaves out Rb.", "The formation energy is relative to bcc Rb, hcp Ho (taken without spin, though weak 5d moments would lower that metal by about 20 meV per atom in r²SCAN with 4f frozen), grey Sn and solid Br₂.", "No moments survive from a start with parallel spins.", "The band gap is direct, at a point near k = (0.67, −0.33, 0.21). Here k is in the reciprocal axes of the conventional cell.", "In VASP's r²SCAN, the gap with spin–orbit coupling is 3.53 eV, against 3.77 eV without it. Its band edges weren't searched for again with spin–orbit coupling, so its gap with that may be too wide."], "on_the_method": {"known_error": "On compounds with a large volume per atom in our tests, it missed measured formation enthalpies by 0.06 eV per atom and volumes by 1.7% on average. Its competing phases and elements may have used any of our builds. Put on one zero, their energies agreed within 0.13 meV per atom in nine of ten, but about one magnetic run in fifty ended in another state."}}, "run_times": {"relaxation_and_ground_state": ["The learned potential PET-OMat, first guess at the structure, which DFT may not use (9 atoms): 6 s on 4 vCPUs (Intel Xeon).", "Our DFT code, r²SCAN+rVV10 single point (9 atoms, 3×3×3 k-mesh, spin-polarised): 18 s on 4 vCPUs (Intel Xeon).", "Our DFT code, r²SCAN+rVV10 relaxation, 2 runs (9 atoms): 13 s (36 k-points, 2 steps) and 27 s (3×3×3 k-mesh, 7 steps) on 4 vCPUs (Intel Xeon).", "Our DFT code, r²SCAN+rVV10 relaxation (9 atoms, 150 k-points, 2 steps): 8 s on 16 vCPUs (Intel Xeon).", "Our DFT code, r²SCAN+rVV10 single point with band energies, 2 runs (9 atoms, 36 k-points): 13 s (bands at 8 k-points) and 23 s (bands at 40 k-points) on 4 vCPUs (Intel Xeon)."]}}